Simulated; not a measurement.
{"formula": "LaInTe2", "space_group": "R-3m", "property": "orbital make-up of the electronic states", "method": {"name": "r²SCAN+rVV10, with Löwdin's projections of the states", "program": "our DFT code", "known_error": "In our tests on 61 crystals, our DFT code and VASP agreed within 0.05 eV on a centre and 1 point on a share nine times in ten, but another choice of orbitals often changes a share by 10 to 60% of itself, and typically moves a centre by 0.1 eV, or by 0.3 for an early metal's d and 0.7 for a metal's p."}, "notes": ["Our DFT code projects the states on free atoms' orbitals, made orthogonal by Löwdin's method, and our own script averages over energy, so counts and shares are approximate.", "A shell's centre is the mean energy of the middle 80% of its filled states, over all its element's atoms, and its marks are the means around their 10% and 90% points. Its count includes its share of the bonds, so a formally empty shell has one too.", "Energies are from the valence-band top, and states are counted down to −12 eV, or −17 for La 5d, In 5s, In 5p, Te 5s and Te 5p. A shell may have gaps between its marks, so its centre is a mean and needn't be a level. Weight in a distant band can pull a mark far out, and the centre too.", "The shares of the highest filled and the lowest empty state are means over any states that are degenerate with them. Those within 0.3 eV can differ, since a flatter band nearby can outweigh that state.", "The rest of the states lies in shells that aren't named, such as most elements' outer s, or in no orbital, as between the atoms. Most metals' empty p shells aren't projected on, so their neighbours' counts and shares take in part of that weight.", "The d shell of La is wide enough to take in part of the neighbours' states, so its weight in the filled states can be too high.", "The f shell of La is empty in the free atom, so its count is mixed in from other states, and its weight in the filled states depends much on the projection.", "r²SCAN puts the empty f levels of La too low, so their share of the lowest empty states can be too high.", "These states are calculated without spin–orbit coupling, which would split In 5p and Te 5p.", "The remaining notes are on the crystal's structure and ground state.", "The crystal lies 113 meV per atom above another structure of this formula, one from Alexandria in space group Amm2."], "caution": "The crystal's structure or ground state is in some doubt; see the notes after the results.", "values": {"filled_shells": {"La 5d": {"electrons_per_atom": 1.9, "centre_eV": null, "lower_mark_eV": null, "upper_mark_eV": -1.4}, "La 4f": {"electrons_per_atom": 0.2, "centre_eV": -2.17, "lower_mark_eV": -4.7, "upper_mark_eV": -1.0}, "In 5s": {"electrons_per_atom": 1.9, "centre_eV": -3.85, "lower_mark_eV": -5.6, "upper_mark_eV": -1.1}, "In 5p": {"electrons_per_atom": 1.1, "centre_eV": null, "lower_mark_eV": null, "upper_mark_eV": -2.4}, "Te 5s": {"electrons_per_atom": 1.7, "centre_eV": -11.29, "lower_mark_eV": -11.6, "upper_mark_eV": -10.3}, "Te 5p": {"electrons_per_atom": 4.4, "centre_eV": -2.85, "lower_mark_eV": -4.5, "upper_mark_eV": -1.7}}, "shares_within_0.3_eV_of_the_valence_band_top_percent": {"Te 5p": 48, "In 5s": 32, "La 4f": 11, "La 5d": 3, "Te 5s": 3, "In 5p": 2, "the rest": 1}, "shares_within_0.3_eV_of_the_conduction_band_bottom_percent": {"La 5d": 74, "Te 5p": 10, "La 4f": 5, "In 5p": 1, "In 5s": 1, "Te 5s": 1, "the rest": 8}, "shares_of_the_highest_filled_state_percent": {"Te 5p": 49, "In 5s": 32, "La 4f": 15, "Te 5s": 3, "the rest": 1}, "shares_of_the_lowest_empty_state_percent": {"La 5d": 77, "Te 5p": 10, "In 5s": 1, "Te 5s": 1, "the rest": 10}}, "structure": {"cell": {"a": 4.586, "c": 24.047}, "sites": [["La", "3a", 0, 0, 0], ["In", "3b", 0, 0, 0.5], ["Te", "6c", 0, 0, 0.2563]], "relaxed_in": "r²SCAN+rVV10", "starting_structure": "a calculated one from the Alexandria database"}, "ground_state": {"method": "r²SCAN+rVV10", "program": "our DFT code", "energy_above_hull_meV_per_atom": 113, "magnetic_order": "none"}, "notes_on_the_results": {"notes": ["Part of La 5d lies far down, among the s bands, which pull its lower mark down to −9.5 eV, and can pull its centre too, which comes out at −3.30 eV, so neither is given as a value.", "Part of In 5p lies far down, among the s bands, which pull its lower mark down to −11.3 eV, and can pull its centre too, which comes out at −4.43 eV, so neither is given as a value.", "The remaining notes are on the crystal's structure and ground state.", "In r²SCAN+rVV10, a gap as narrow as this crystal's is often half the real one, or less."]}, "run_times": {"this_property": ["Our DFT code, r²SCAN+rVV10 single point with density of states (4 atoms, 8×8×8 k-mesh, 14×14×14 k-mesh for the density of states): 12 s on 16 vCPUs (AMD EPYC)."]}}